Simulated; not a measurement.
{"formula": "NbI4", "space_group": "Cmc2_1", "property": "spin–orbit splittings at the band edges", "method": {"name": "r²SCAN with spin–orbit coupling", "program": "dft", "known_error": "In our tests on 11 semiconductors with no atom heavier than tellurium, r²SCAN's split-off energies were typically 5% under the measured ones (in Carrier and Wei, arXiv:cond-mat/0403409), while its gaps are usually too narrow, and its spin splittings have had only one test against measurement (Sakano et al., arXiv:1205.3005)."}, "notes": ["The bands, and so the gap, were made self-consistent with spin–orbit coupling, with no atom moved.", "Coordinates of k are in the reciprocal axes of the conventional cell.", "The remaining notes are on the crystal's structure and ground state.", "The ground state's band edges weren't searched for again with spin–orbit coupling, so its gap with that may be too wide. The ground state's two gaps alone don't show whether spin–orbit coupling has inverted the bands.", "With spin–orbit coupling a gap in r²SCAN+rVV10 is usually too narrow, unless the bands are inverted, so it needn't be nearer the real one than the gap without."], "caution": "Some of these results are doubtful; see the notes after them.", "values": {"r²SCAN_gap_without_the_coupling_eV": 0.58, "r²SCAN_gap_with_the_coupling_eV": 0.35, "valence_top_at": "Γ", "conduction_bottom_at": "near k = (0, 0.25, 0)", "valence_spin_splitting_meV": 0, "valence_spin_splitting_coefficient_α_eV_Å": "under 0.05", "conduction_spin_splitting_meV": 6}, "structure": {"cell": {"a": 7.734, "b": 13.283, "c": 14.058}, "sites": [["Nb", "8b", 0.2122, 0.1252, 0], ["I", "4a", 0, 0.0128, 0.4122], ["I", "4a", 0, 0.2629, 0.0883], ["I", "4a", 0, 0.2562, 0.5763], ["I", "4a", 0, 0.4931, 0.4232], ["I", "8b", 0.2438, 0.2389, 0.8407], ["I", "8b", 0.2457, 0.0113, 0.1591]], "relaxed_in": "r²SCAN+rVV10", "starting_structure": "a calculated one from the Materials Project"}, "ground_state": {"method": "r²SCAN+rVV10", "program": "dft", "energy_above_hull_meV_per_atom": 0, "magnetic_order": "none"}, "notes_on_the_results": {"notes": ["In so narrow a gap the coupling may have inverted the bands, which this calculation doesn't check.", "Without the coupling, neither edge is a threefold level that lies clear of the other bands, so no split-off energy is given.", "Spins at the valence edge: the band's two branches lie within 1 meV of each other. Near Γ they have no splitting that is linear in k, or one with a coefficient under 0.05 eV Å. The fit gives about 0.017, which is too small to be resolved here.", "Spins at the conduction edge: the band's two branches lie 5.9 meV apart. The edge lies 0.118 Å⁻¹ from Γ, where time reversal makes them meet, and 46 meV lower than the band there. That is more than the splitting, so the edge has been moved by something else, and no linear coefficient describes it. Close to Γ the band's branches part by 2αk, with α of 0.45 eV Å along [0 1 0], 0.06 along [1 0 0], and next to nothing at right angles to both, which doesn't count as the edge's.", "The remaining notes are on the crystal's structure and ground state.", "At its size, the gap in r²SCAN+rVV10 is typically 20 to 40% too narrow, by our tests, and can be under half the real one."]}, "run_times": {"this_property": ["r²SCAN single point (20 atoms, 18 k-points): 27 s on 4 vCPUs (AMD EPYC).", "r²SCAN single point (20 atoms, 75 k-points): 20 s on 16 vCPUs (AMD EPYC).", "r²SCAN single point with band energies, 2 runs (20 atoms, 32 k-points): 21 s (bands at 12 k-points) and 40 s (bands at 57 k-points) on 16 vCPUs (AMD EPYC).", "r²SCAN single point with band energies (20 atoms, 32 k-points, bands at 7 k-points): 46 s on 4 vCPUs (AMD EPYC).", "r²SCAN+SOC single point with band energies (20 atoms, 24 k-points, with a search for the band edges over many further k-points): 4.0 min on 16 vCPUs (AMD EPYC).", "Together these used 90 vCPU-minutes."]}}